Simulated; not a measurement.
{"material": "amorphous SiO₂/largely crystalline HfO₂ with an oxide layer of 50% Be and 50% Ce", "family": "dipole layers between amorphous silica and largely crystalline hafnia", "design": {"dopant": "Be", "codopant": "Ce", "share": 50}, "added_cations_1e14_per_cm2": {"Be": 3.63, "Ce": 3.63}, "method": "Learned potentials made this structure. NEP89 quenched the two films, and PET-MAD relaxed them, and then, with every mass set to 25 u, melted the middle of the stack at 5000 K, held it at 3200 K for 4.5 ps, cooled it to 1400 K in 9 ps and then to 100 K, and relaxed it. r²SCAN at 500 eV (PAW, Γ point, dipole correction) then relaxed it for up to 12 steps, towards 0.12 eV/Å. Atoms tagged 0 stayed where the potentials put them, and those tagged 2 moved as one body. The undoped stacks' and crystalline oxides' values were calculated beforehand in the DFT code, with the same PAW files. A threshold shift is the vacuum step of a blank, which is the same stack with a layer of HfO₂, less this stack's.", "check_against_measurements": "This method missed its check: for six elements, differences between mean shifts were 0.32 V off, where 0.25 was allowed and predicting no change gives 0.44. That supports a large change's direction, and not its size. The other quantities are unchecked. No measured shift was compared for Be. No measured shift was compared for Ce.", "limits": "There is no silicon channel, gate metal or fixed charge, and the layer was put at the interface by hand. The potentials have no explicit long-range electrostatics. PET-MAD's energies favour large dipoles more than r²SCAN's do, so it probably exaggerates differences between layers. The slab's free faces can set its gap. The melt's height is fixed by an assumed volume for each oxide, which the added thickness mostly repeats.", "note": "This is one small glass. Its step scatters from glass to glass by 0.6 to 1.2 V, depending on the layer, so only the mean of many is a prediction. A state's shares are as the DFT code divides it among the atoms, and another division would give other shares.", "zero_of_the_shifts": "The blank only adds HfO₂ to HfO₂, which should shift nothing, yet its vacuum step lies 0.26 ± 0.05 V from that of the stack with no layer, for an unknown cause. So the zero of these shifts is unsure by about that much, and those from the blank were mostly more negative than the measured ones.", "threshold_shift_of_all_cells_V": {"mean": -0.338, "standard_error": 0.061, "cells": 125, "mean_from_the_stack_with_no_layer": -0.088}, "r2SCAN": {"vacuum_step_hafnia_less_silica_eV": -1.01, "slab_gap_eV": 1.565, "highest_filled_state_shares": {"O": 0.9, "Si": 0.0, "Hf": 0.02, "Be": 0.01, "Ce": 0.07}, "lowest_empty_state_shares": {"O": 0.03, "Si": 0.0, "Hf": 0.0, "Be": 0.0, "Ce": 0.96}, "threshold_shift_V": -0.161, "largest_force_left_eV_per_angstrom": 0.562, "dopants": {"Be": {"effective_coordination_number": 3.34, "oxygen_bond_angstrom": 1.607, "share_of_its_oxygens_on_Si": 0.21, "share_of_its_oxygens_on_Hf": 0.79}, "Ce": {"effective_coordination_number": 5.26, "oxygen_bond_angstrom": 2.255, "share_of_its_oxygens_on_Si": 0.38, "share_of_its_oxygens_on_Hf": 0.76}}, "Si_O_Si_bridges": 43, "oxygens_on_one_Si": 10, "O_O_bonds": 0}, "structure_from_the_learned_potentials": {"cell_angstrom": [10.5, 10.5, 28.0], "elements": "O O O O O Si Si O O O O O O O Si O O Si O O O Si Si Si Si O O Si O O O Si O Si O O O O O O O Si O O O Si O Si O O Si Si O O Si O Si O O Si Si O O O Si O Si O O Si O Si Hf Hf Hf Hf Hf O O O O Hf O O Hf O Hf Hf Hf O O O O Hf O Hf O O O O O O O O O O O O O O O Hf Hf O Hf O Hf O O O Hf O Hf O O O O Hf O Hf O Hf Hf Hf O O O O O O O O O Hf Be O Ce O O Be O Ce O O O Be O O Ce O Be O O Ce", "tags": "11101111001111100001111010001011000001101101100001000001001011000110000121212121212221212211122211122221221121121221221211112211111121221221221111111111111111111111", "positions_angstrom": [[1.954, 8.316, 13.165], [2.384, 7.72, 10.484], [1.765, 4.302, 9.931], [6.349, 4.383, 5.617], [6.751, 9.045, 9.107], [2.41, 7.219, 12.069], [10.389, 5.42, 12.355], [3.823, 6.589, 12.633], [3.03, 7.819, 5.969], [0.044, 4.913, 8.348], [10.222, 0.019, 10.127], [6.037, 0.68, 12.474], [10.01, 8.742, 12.039], [5.85, 3.318, 12.655], [2.816, 1.308, 10.53], [4.617, 9.996, 6.138], [5.6, 1.878, 5.623], [1.66, 4.864, 8.404], [2.139, 3.711, 7.372], [0.02, 3.84, 11.99], [7.652, 8.14, 11.44], [5.412, 1.985, 11.78], [2.494, 8.903, 9.354], [7.954, 4.515, 5.881], [6.36, 8.127, 10.424], [3.749, 8.804, 8.318], [10.024, 2.492, 7.303], [2.183, 3.877, 5.751], [5.788, 2.415, 10.232], [4.959, 3.397, 7.697], [8.742, 0.594, 12.367], [0.578, 3.314, 10.568], [3.728, 3.622, 5.321], [8.817, 10.15, 6.018], [9.662, 0.844, 5.286], [1.021, 2.878, 5.155], [1.15, 9.013, 8.316], [1.426, 4.883, 17.288], [6.416, 6.741, 9.468], [2.187, 6.271, 7.809], [1.352, 1.935, 10.796], [6.623, 3.373, 14.116], [5.723, 0.973, 8.096], [9.535, 8.183, 9.51], [2.621, 10.228, 10.283], [6.803, 7.678, 8.168], [1.872, 5.429, 5.342], [10.202, 9.527, 8.8], [5.679, 7.827, 6.999], [0.57, 0.381, 12.991], [5.149, 3.364, 6.069], [10.038, 2.383, 5.675], [9.385, 9.998, 7.519], [8.171, 4.303, 7.497], [5.798, 0.552, 6.514], [3.459, 1.897, 9.167], [9.48, 3.697, 8.245], [8.848, 3.365, 5.135], [6.682, 1.771, 17.18], [4.233, 8.568, 6.804], [9.18, 7.763, 11.015], [9.665, 3.094, 9.741], [7.244, 10.468, 6.134], [8.555, 5.945, 5.365], [9.135, 7.288, 6.084], [1.372, 5.991, 12.155], [5.006, 2.216, 8.823], [8.223, 7.359, 7.443], [0.26, 7.228, 6.262], [1.817, 6.752, 6.297], [8.934, 8.699, 5.283], [10.087, 10.397, 11.771], [0.942, 1.438, 22.429], [6.724, 6.886, 15.465], [3.537, 3.189, 21.344], [2.635, 10.27, 17.565], [8.785, 6.688, 21.32], [6.256, 6.711, 19.282], [2.42, 4.937, 21.048], [6.629, 4.993, 14.476], [7.666, 4.939, 21.036], [5.216, 5.022, 18.738], [4.908, 3.193, 22.817], [7.35, 10.183, 22.854], [6.202, 1.437, 22.44], [1.717, 9.244, 16.097], [3.538, 6.69, 21.341], [9.701, 1.515, 14.143], [8.783, 10.188, 21.32], [2.094, 3.186, 22.865], [6.876, 5.285, 17.339], [1.084, 9.899, 18.87], [8.937, 10.414, 18.977], [6.202, 4.938, 22.437], [10.152, 3.188, 22.796], [0.946, 4.936, 22.43], [9.018, 3.29, 19.234], [0.957, 7.057, 18.769], [8.032, 2.651, 14.262], [4.947, 1.445, 20.858], [4.948, 8.439, 20.857], [7.351, 6.689, 22.851], [2.093, 6.689, 22.857], [3.947, 8.625, 17.341], [7.666, 8.438, 21.033], [10.194, 1.442, 20.839], [3.781, 3.074, 19.242], [9.141, 1.725, 17.176], [10.195, 8.442, 20.841], [3.97, 4.595, 17.15], [3.866, 10.305, 19.261], [6.204, 8.436, 22.435], [0.276, 4.78, 15.435], [7.35, 3.19, 22.853], [0.946, 8.44, 22.428], [8.844, 6.409, 19.114], [3.535, 10.192, 21.34], [4.906, 10.192, 22.812], [8.247, 7.97, 14.728], [2.092, 10.189, 22.861], [2.521, 3.176, 17.703], [9.424, 4.668, 16.969], [5.274, 1.475, 18.79], [2.258, 4.632, 14.804], [10.153, 6.69, 22.795], [4.906, 6.69, 22.817], [9.842, 5.56, 13.84], [7.882, 0.071, 17.151], [1.505, 1.442, 17.314], [10.428, 5.153, 18.764], [5.46, 2.757, 15.092], [7.875, 3.427, 17.638], [8.784, 3.189, 21.321], [10.445, 1.362, 18.72], [2.419, 1.441, 21.046], [10.195, 4.937, 20.843], [6.357, 0.054, 15.532], [2.422, 8.442, 21.047], [4.945, 4.943, 20.858], [6.978, 7.943, 17.257], [10.15, 10.194, 22.794], [7.666, 1.438, 21.042], [4.124, 1.362, 17.073], [5.359, 8.45, 18.748], [7.489, 6.628, 18.298], [6.313, 3.31, 19.022], [7.14, 9.733, 13.673], [9.147, 10.437, 15.248], [3.782, 1.756, 11.754], [0.625, 8.465, 19.424], [0.299, 2.856, 14.989], [2.61, 6.843, 17.13], [1.008, 3.218, 19.043], [6.349, 10.216, 18.587], [5.837, 7.962, 13.895], [5.55, 1.443, 15.989], [5.135, 8.422, 11.364], [0.843, 6.83, 15.682], [4.163, 4.899, 14.49], [9.435, 6.207, 11.296], [4.926, 7.675, 12.691], [3.761, 6.618, 19.108], [4.621, 6.559, 15.635], [0.391, 8.608, 14.596]]}, "structure_after_r2SCAN": {"cell_angstrom": [10.5, 10.5, 28.0], "elements": "O O O O O Si Si O O O O O O O Si O O Si O O O Si Si Si Si O O Si O O O Si O Si O O O O O O O Si O O O Si O Si O O Si Si O O Si O Si O O Si Si O O O Si O Si O O Si O Si Hf Hf Hf Hf Hf O O O O Hf O O Hf O Hf Hf Hf O O O O Hf O Hf O O O O O O O O O O O O O O O Hf Hf O Hf O Hf O O O Hf O Hf O O O O Hf O Hf O Hf Hf Hf O O O O O O O O O Hf Be O Ce O O Be O Ce O O O Be O O Ce O Be O O Ce", "tags": "11101111001111100001111010001011000001101101100001000001001011000110000121212121212221212211122211122221221121121221221211112211111121221221221111111111111111111111", "positions_angstrom": [[1.918, 8.496, 12.954], [2.413, 7.701, 10.421], [1.784, 4.312, 9.928], [6.349, 4.383, 5.617], [6.771, 9.072, 9.068], [2.458, 7.31, 12.022], [10.452, 5.521, 12.332], [3.868, 6.779, 12.662], [3.03, 7.819, 5.969], [0.044, 4.913, 8.348], [10.263, 0.065, 10.084], [6.104, 0.817, 12.336], [9.933, 8.889, 12.029], [5.888, 3.48, 12.465], [2.812, 1.324, 10.522], [4.617, 9.996, 6.138], [5.6, 1.878, 5.623], [1.66, 4.864, 8.404], [2.139, 3.711, 7.372], [0.025, 3.947, 11.956], [7.625, 8.183, 11.416], [5.428, 2.111, 11.686], [2.492, 8.919, 9.337], [7.954, 4.515, 5.881], [6.343, 8.195, 10.396], [3.749, 8.804, 8.318], [10.024, 2.492, 7.303], [2.183, 3.877, 5.751], [5.79, 2.495, 10.147], [4.959, 3.397, 7.697], [8.813, 0.826, 12.262], [0.586, 3.346, 10.568], [3.728, 3.622, 5.321], [8.817, 10.15, 6.018], [9.662, 0.844, 5.286], [1.021, 2.878, 5.155], [1.15, 9.013, 8.316], [1.642, 5.338, 17.125], [6.386, 6.781, 9.482], [2.187, 6.271, 7.809], [1.356, 1.965, 10.841], [6.679, 3.623, 13.895], [5.723, 0.973, 8.096], [9.52, 8.217, 9.511], [2.601, 10.244, 10.274], [6.803, 7.678, 8.168], [1.872, 5.429, 5.342], [10.202, 9.527, 8.8], [5.679, 7.827, 6.999], [0.575, 0.428, 13.014], [5.149, 3.364, 6.069], [10.038, 2.383, 5.675], [9.385, 9.998, 7.519], [8.171, 4.303, 7.497], [5.798, 0.552, 6.514], [3.439, 1.886, 9.141], [9.48, 3.697, 8.245], [8.848, 3.365, 5.135], [6.823, 2.092, 16.932], [4.233, 8.568, 6.804], [9.16, 7.849, 11.021], [9.682, 3.096, 9.74], [7.244, 10.468, 6.134], [8.555, 5.945, 5.365], [9.135, 7.288, 6.084], [1.472, 6.032, 12.186], [4.982, 2.215, 8.788], [8.223, 7.359, 7.443], [0.26, 7.228, 6.262], [1.817, 6.752, 6.297], [8.934, 8.699, 5.283], [10.127, 10.534, 11.727], [1.086, 1.844, 22.122], [6.955, 7.086, 15.293], [3.68, 3.594, 21.037], [2.742, 10.638, 17.278], [8.928, 7.094, 21.014], [6.448, 7.113, 18.98], [2.564, 5.342, 20.742], [6.69, 5.238, 14.227], [7.809, 5.345, 20.729], [5.431, 5.422, 18.476], [5.051, 3.598, 22.511], [7.493, 10.588, 22.547], [6.345, 1.842, 22.133], [1.667, 9.379, 16.043], [3.681, 7.096, 21.034], [9.714, 1.718, 14.086], [8.926, 10.594, 21.013], [2.237, 3.591, 22.558], [7.118, 5.702, 17.022], [1.208, 10.329, 18.621], [9.078, 10.786, 18.706], [6.346, 5.344, 22.131], [10.295, 3.593, 22.489], [1.09, 5.341, 22.124], [9.16, 3.654, 18.914], [1.074, 7.499, 18.481], [8.065, 2.874, 14.09], [5.09, 1.85, 20.552], [5.091, 8.844, 20.55], [7.494, 7.094, 22.545], [2.236, 7.094, 22.551], [4.119, 9.073, 16.998], [7.81, 8.843, 20.726], [10.338, 1.847, 20.532], [3.923, 3.446, 18.92], [9.292, 2.052, 16.826], [10.338, 8.848, 20.534], [4.25, 4.919, 16.909], [3.958, 10.709, 18.954], [6.347, 8.841, 22.129], [0.573, 4.944, 15.257], [7.494, 3.595, 22.547], [1.089, 8.845, 22.122], [9.018, 6.818, 18.813], [3.679, 10.597, 21.034], [5.05, 10.597, 22.506], [8.526, 8.065, 14.508], [2.235, 10.594, 22.555], [2.688, 3.541, 17.302], [9.657, 4.977, 16.685], [5.392, 1.879, 18.502], [2.561, 4.134, 15.206], [10.296, 7.095, 22.488], [5.05, 7.095, 22.51], [9.913, 5.729, 13.809], [7.992, 0.339, 16.953], [1.643, 1.796, 16.974], [10.598, 5.534, 18.49], [5.53, 3.058, 14.908], [8.044, 3.754, 17.316], [8.927, 3.595, 21.014], [10.607, 1.753, 18.4], [2.562, 1.846, 20.739], [10.338, 5.342, 20.536], [6.416, 0.347, 15.312], [2.565, 8.848, 20.741], [5.088, 5.348, 20.551], [7.196, 8.401, 16.989], [10.294, 10.6, 22.488], [7.809, 1.843, 20.736], [4.26, 1.692, 16.779], [5.487, 8.825, 18.455], [7.689, 7.06, 18.022], [6.491, 3.71, 18.7], [7.22, 9.955, 13.541], [9.157, 10.564, 15.137], [3.81, 1.797, 11.71], [0.72, 8.896, 19.136], [0.38, 3.102, 14.647], [2.738, 7.32, 16.922], [1.147, 3.573, 18.667], [6.466, 10.591, 18.394], [6.003, 8.166, 13.758], [5.645, 1.728, 15.777], [5.108, 8.554, 11.294], [1.465, 6.882, 15.11], [4.244, 5.138, 14.572], [9.504, 6.31, 11.284], [4.973, 7.859, 12.656], [3.958, 7.063, 18.815], [4.855, 6.859, 15.548], [0.381, 8.698, 14.425]]}, "run_times": ["melt and quench of 2 cells with the learned potential PET-MAD, 64 runs (164 atoms): 2,115 to 5,025 s each on 4 vCPUs (AMD EPYC, Intel Xeon).", "r²SCAN relaxation, 128 runs (164 atoms): 393 to 2,494 s each on 16 vCPUs (AMD EPYC, Intel Xeon).", "HSE06 single point, 4 runs (164 atoms): 397 to 763 s each on 16 vCPUs (AMD EPYC)."]}